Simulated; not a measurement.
{"formula": "La2ScMg6", "space_group": "P6/mmm", "property": "plasma frequency and Fermi velocity", "method": {"name": "r²SCAN", "program": "The DFT code and BoltzTraP2 26.3.1", "known_error": "In our tests on 28 metals, its plasma frequencies missed the measured ones by 13% in the median and were mostly too high, most of all in the magnets Fe and FeSn, at 1.7 and 2.6 times the measured."}, "notes": ["BoltzTraP2 interpolated the bands from 480 irreducible k-points. The sums over the Fermi surface are at 300 K, without spin–orbit coupling. The plasma frequency is Drude's, unscreened. All electrons are taken to have one mean free path λ, which isn't calculated. Correlations that make electrons heavier are left out."], "values": {"plasma_frequency_eV": 3.28, "rms_fermi_velocity_1e5_m_per_s": 3.46, "resistivity_times_mean_free_path_1e-16_ohm_m2": 17.2, "lowest_plasma_frequency_eV": 2.67, "highest_plasma_frequency_eV": 4.25, "resistivity_times_mean_free_path_along_best_axis_1e-16_ohm_m2": 10.7, "resistivity_times_mean_free_path_along_worst_axis_1e-16_ohm_m2": 24.8}, "structure": {"cell": {"a": 9.182, "c": 3.296}, "sites": [["La", "2c", "1/3", "2/3", 0], ["Sc", "1a", 0, 0, 0], ["Mg", "6k", 0.3209, 0, 0.5]], "relaxed_in": "r²SCAN", "starting_structure": "a calculated one from the Alexandria database"}, "ground_state": {"method": "r²SCAN", "program": "dft", "energy_above_hull_meV_per_atom": 70, "magnetic_order": "none"}, "notes_on_the_results": {"notes": ["The plasma frequency is 2.67 eV in the ab plane and 4.25 along c, with a root mean square of 3.28. On their own k-mesh, these sums have 0.92 states per eV and atom at the Fermi level.", "The resistivity times λ is 24.8 × 10⁻¹⁶ Ω m² in the ab plane and 10.7 along c, with a harmonic mean of 17.2."]}, "run_times": {"this_property": ["r²SCAN single point with band energies (9 atoms, 300 k-points, bands at 40 k-points): 18 s on 4 vCPUs (AMD EPYC).", "r²SCAN single point with band energies, 6 runs (9 atoms, 300 k-points): from 9 s (bands at 88 k-points) to 18 s (bands at 480 k-points) on 16 vCPUs (AMD EPYC), summing to 83 s.", "BoltzTraP2, band interpolation and Boltzmann transport, 4 runs (9 atoms, 10 bands): from 3 s (88 irreducible k-points) to 6 s (480 irreducible k-points) on 4 vCPUs (AMD EPYC), summing to 17 s.", "Together these used 24 vCPU-minutes."]}}